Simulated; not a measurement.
{"formula": "Ba2TeSe5", "space_group": "Cm", "property": "surface energy and band edges", "of": {"face": "(1 1 0)", "terminations": ["BaSe2, with Te at 1.84 Å beneath it as cut", "Se, with BaSe2 at 1.83 Å beneath it as cut"]}, "method": {"name": "r²SCAN+rVV10 on a slab", "program": "dft"}, "notes": ["The cut breaks 11.5 Ba–Se (3.42 to 3.55 Å) and 2.3 Se–Se (2.43 Å) bonds per nm², besides 2.3 Se–Se (3.07 Å) contacts, for the two new faces together.", "The slab's two sides differ, so its energy and stress are their means, and any pair of numbers is in the order of the terminations.", "The slab is bare and stoichiometric. A learned potential (PET-OMat) chose its cut and starting positions, from which r²SCAN+rVV10 relaxed it, with its middle held.", "The values leave out spin–orbit coupling.", "The remaining notes are on the crystal's structure and ground state.", "Without spin–orbit coupling, a narrow gap in r²SCAN+rVV10 of a compound of Sb, Te, Hg or Tl can be too wide as well as too narrow."], "caution": "Some of these results are doubtful; see the notes after them.", "structure": {"cell": {"a": 11.495, "b": 7.514, "c": 7.654, "beta": 131.79}, "sites": [["Ba", "2a", 0, 0, 0], ["Ba", "2a", 0.5001, 0, 0.4848], ["Te", "2a", 0.1786, 0, 0.7179], ["Se", "2a", 0.6748, 0, 0.2388], ["Se", "4b", 0.2477, 0.257, 0.9993], ["Se", "4b", 0.2557, 0.2514, 0.5007]], "relaxed_in": "r²SCAN+rVV10", "starting_structure": "a calculated one from the Alexandria database", "slab": {"atoms": 32, "thickness_A": 22.6, "surface_cell": {"a": 6.87, "b": 6.86, "gamma": 67.8}}}, "values": {"mean_surface_energy_J_per_m2": null, "ionisation_energy_eV": null, "electron_affinity_eV": null}, "ground_state": {"method": "r²SCAN+rVV10", "program": "dft", "energy_above_hull_meV_per_atom": 30, "magnetic_order": "none"}, "notes_on_the_results": {"notes": ["More than 3.5 Å below the face, neighbouring atoms move 0.5 Å against each other as the slab relaxes, so it may no longer be a piece of this crystal. So its figures are unreliable, and none is given as a value."], "on_the_method": {"known_error": "None applies, since it gives no value."}}, "run_times": {"this_property": ["The learned potential PET-OMat, first guess at the structure, which DFT may not use (8 atoms): 9 s on 4 vCPUs (Intel Xeon).", "The learned potential PET-OMat, screening and relaxations of candidate slabs, 4 runs (at most 128 atoms): from 54 s (1 face) to 3.4 min (12 faces) on 16 vCPUs (AMD EPYC), summing to 6.4 min.", "r²SCAN+rVV10 single point, 26 runs: from 13 s (24 atoms, 9 k-points, cell with vacuum) to 3.1 min (32 atoms, 64 k-points, cell with vacuum) on 16 vCPUs, summing to 27 min.", "r²SCAN+rVV10 single point, 6 runs: from 17 s (8 atoms, 150 k-points) to 27 s (8 atoms, 175 k-points) on 4 vCPUs (AMD EPYC), summing to 2.2 min.", "r²SCAN+rVV10 relaxation in a fixed cell, 12 runs (cell with vacuum): from 34 s (24 atoms, 16 k-points, 6 steps) to 3.5 min (32 atoms, 36 k-points, 5 steps) on 16 vCPUs, summing to 16 min.", "r²SCAN+rVV10 single point with band energies, 4 runs (32 atoms, cell with vacuum): from 50 s (25 k-points, bands at 13 k-points) to 1.9 min (64 k-points, bands at 20 k-points) on 16 vCPUs, summing to 5.0 min.", "r²SCAN+rVV10 single point with band energies, 2 runs (8 atoms, bands at 1 k-point): 8 s (4×4×4 k-mesh) and 13 s (100 k-points) on 4 vCPUs (AMD EPYC).", "HSE06 single point with band energies (8 atoms, 4×4×4 k-mesh, bands at 1 k-point): 40 s on 16 vCPUs (AMD EPYC).", "HSE06 single point, 4 runs (24 atoms, 9 k-points, cell with vacuum): 86 s to 1.8 min each on 16 vCPUs, summing to 6.6 min.", "Together these used 17 vCPU-hours.", "These runs were for 8 cuts of its faces together."]}}